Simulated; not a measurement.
{"formula": "GdPtGe2", "space_group": "Immm", "property": "magnetic ground state among collinear orders", "method": {"name": "r²SCAN", "program": "dft", "known_error": "On compounds whose moments are Gd's in our tests, it told rightly whether a magnet has a net moment or is an antiferromagnet in 74 of 88, and gave a net moment to 14 of the 68 antiferromagnets. Its competing phases and elements may have used any of our builds. Put on one zero, their energies agreed within 0.13 meV per atom in nine of ten, but about one magnetic run in fifty ended in another state."}, "notes": ["The moments are spins alone, and a site's is that within a sphere whose radius is about 0.4 of its atom's shortest bond.", "A label such as Gd1 counts that element's sites, in the structure's order.", "The values with spin–orbit coupling rest on a further run, with no atom moved and the spins started along c. All the others leave it out.", "r²SCAN can choose the wrong magnetic order in a metal."], "caution": "Some of these results are doubtful; see the notes after them.", "values": {"magnetic_order": "antiferromagnetic", "kind_of_order_is_decided_in_this_method": false, "net_moment_μB_per_formula_unit": 0.0, "site_moments_μB": {"Gd1": [7.11, -7.11], "Gd2": [7.05, -7.05]}, "with_spin_orbit": {"sizes_of_spin_moments_μB": {"Gd": 7.06}}, "without_it_on_the_same_k_points": {"sizes_of_spin_moments_μB": {"Gd": 7.08}}, "list_of_orders": [{"order": "the ground state's order (spins opposed in half of the Gd1–Gd2 pairs at 3.93 Å, none of the Gd1–Gd1 pairs at 4.34 Å, all at 4.54 Å, none of the Gd2–Gd2 pairs at 5.13 Å and all at 6.65 Å)", "energy_meV_per_magnetic_atom": -6.4}, {"order": "spins opposed in half of the Gd1–Gd2 pairs at 3.93 Å, none of the Gd1–Gd1 pairs at 4.34 Å, all at 4.54 Å, none of the Gd2–Gd2 pairs at 5.13 Å and none at 6.65 Å", "energy_meV_per_magnetic_atom": -6.4}, {"order": "spins opposed in half of the Gd1–Gd2 pairs at 3.93 Å, none of the Gd1–Gd1 pairs at 4.34 Å, all at 4.54 Å, all of the Gd2–Gd2 pairs at 5.13 Å and all at 6.65 Å", "energy_meV_per_magnetic_atom": -6.1}, {"order": "spins opposed in all of the Gd1–Gd2 pairs at 3.93 Å, none of the Gd1–Gd1 pairs at 4.34 Å, all at 4.54 Å, half of the Gd2–Gd2 pairs at 5.13 Å and none at 6.65 Å", "energy_meV_per_magnetic_atom": -4.5}, {"order": "parallel spins", "energy_meV_per_magnetic_atom": 0}]}, "structure": {"cell": {"a": 4.356, "b": 8.728, "c": 16.454}, "sites": [["Gd", "4g", 0, 0.2392, 0], ["Gd", "4i", 0, 0, 0.2016], ["Pt", "8l", 0, 0.247, 0.3514], ["Ge", "4i", 0, 0, 0.4271], ["Ge", "4j", 0.5, 0, 0.074], ["Ge", "8l", 0, 0.3494, 0.2006]], "relaxed_in": "r²SCAN", "starting_structure": "a calculated one from the Open Quantum Materials Database"}, "ground_state": {"method": "r²SCAN", "program": "dft", "energy_above_hull_meV_per_atom": 0}, "notes_on_the_results": {"notes": ["By their coarse meshes of k-points, the list's energies can be several meV off.", "The magnetic order is undecided, since the lowest states are too close to rank with confidence. One of them has a net moment of 3.5 μB per formula unit, and the values are for another. Spins are opposed in half of the Gd1–Gd2 pairs at 3.92 Å and in all of the Gd1–Gd1 pairs at 4.17 Å. The spins form alternating (111) layers, 1.9 Å apart.", "This is the lowest state found from 18 collinear starts. The list's distances and energies, per Gd, are from rougher runs with fewer k-points, on the structure relaxed from parallel spins. With the two compared states relaxed and with the full k-points, this state lies 7.4 meV per Gd below parallel spins. The list leaves out further states, from −5.8 up."]}}